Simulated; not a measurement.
{"material": "amorphous AlN", "defect": "interstitial B", "method": "These results are calculated by density functional theory, in the hybrid HSE06 unless a key names another functional. The film is modelled by 6 periodic cells, with no surface, which were chosen from 12 for a low energy and a wide gap. First the learned potential PET-MAD-S 1.6 quenched them from the melt at about 100 K/ps, with springs to keep hot anions from pairing. r²SCAN then aged each by keeping whichever of over 100 local disturbances lowered it, and r²SCAN+rVV10 relaxed it to zero stress. Plain r²SCAN then relaxed its atoms once more. Each site is a random hollow of a cell. The film only relaxes about the defect, and isn't melted or annealed with it, so an impurity that was there during growth may be bonded otherwise. The search can move the defect by a bond or more, and to another place at each charge. Our plane-wave PAW DFT code relaxed each charge at fixed volume and spin, first in r²SCAN (500 eV) from distorted starts and from the neighbouring charges' structures, and then in HSE06 (450 eV) from the best of those, at the k-point (¼, ¼, ¼), with Γ too for the band edges. Spin–orbit coupling and zero-point motion are left out. Charged cells have Kumagai and Oba's correction, and vertical levels that of Gake et al., both in our own code, with the film's dielectric constants from perturbation theory in r²SCAN, at Γ in one to three of its cells.", "known_error": "In our tests, mostly on vacancies, H and main-group guests in oxides and nitrides, a site's thermodynamic level in HSE06 moved by 0.05 eV in VASP at the same structures (root mean square), by 0.2 in a cell four times as large, and by 0.2 with 60% more starts, which moved a mean of six sites by 0.1. Most hardly moved, and a few by 1 eV or more. Those starts moved HSE06's vertical levels by 0.4 eV, and formation energies in both HSE06 and r²SCAN by 0.2, apart from two sites in Si₃N₄. Where we compared them, HSE06's gaps of such cells lay from about 1.5 eV under measured ones (SiO₂ and AlN) to about 1 over (Nb₂O₅), so whether a level near an edge is in a real film's gap isn't settled.", "check_against_measurements": "We found no measured level of an identified defect in an amorphous nitride. In HSE06, eleven vertical levels in amorphous oxides were 0.9 eV from measured absorption, photoemission and detrapping energies (root mean square), which misses our bar of 0.6, though an absorption also has the attraction that these leave out. The error in a change was 1.2 eV, against 2.1 for predicting none. HSE06's thermodynamic levels in two silicate glasses failed against redox potentials in melts: under 80% of pairs were in order, and changes were worse than predicting none. A melt compensates each charge and these cells don't, and the errors follow the defect's charge, by about 1 eV for each unit.", "definitions": "A level is the Fermi level at which two relaxed charges are equal in energy, whatever barrier lies between them. A vertical level keeps the atoms of its first charge, and has no attraction between electron and hole. Each method's edges are its own highest filled and lowest empty levels of the same cell with nothing added. They can be tail states, and they and the film's own traps can lie on the miscoordinated atoms that a fast quench leaves. U is the level at which a charge gains an electron less that at which it loses one. It is given only at sites where every carrier is on or beside the defect, and the spin on the B changes in both steps with no bond between anions made or broken, so its mean needn't be the difference of the mean levels. A carrier counts as spread if under about half of it lies in a sphere of 15 atoms' volume. So small a cell can't hold a shallow, hydrogen-like state. A state with no unpaired electron is spin-restricted. Each method has its own state of each charge, which is the lowest that it found, except that one with a spread carrier has to be 0.7 eV lower to count, and one with a carrier trapped elsewhere 0.5 eV. Charges that weren't tried can be lower, as the film itself can trap further carriers. A bond is any contact within 0.45 Å of the covalent radii's sum that no third atom bridges at over 80°. Formation energies have the Fermi level at the method's own valence edge, and exchange atoms with α-rhombohedral B. They leave out what the glass itself gained, where undoing the defect shows a gain. If the B held all the change, its formal valence would be the charge. An atom's spin or share is that in its Voronoi cell.", "charges_tried": ["+3", "+2", "+1"], "site": "2 of 6", "place_angstrom": [9.78, 5.08, 4.5], "the_host_cells_atoms_by_number_of_bonds_in_r2scan": {"Al": {"4": 53, "5": 1}, "N": {"3": 3, "4": 47, "5": 4}}, "structure_before_relaxing_made_from_the_r2scan_host": {"lattice_angstrom": [[10.742, 0.172, 0.075], [0.171, 10.471, 0.019], [0.075, 0.019, 10.5]], "positions_angstrom": {"Al1": [9.69, 9.72, 7.01], "Al2": [7.96, 9.55, 8.85], "Al3": [1.44, 8.72, 1.85], "Al4": [10.16, 3.33, 4.6], "Al5": [1.28, 1.57, 2.38], "Al6": [2.78, 4.2, 3.59], "Al7": [6.83, 9.28, 5.99], "Al8": [10.4, 0.65, 5.07], "Al9": [3.72, 4.51, 6.25], "Al10": [6.94, 7.58, 0.32], "Al11": [4.84, 2.05, 5.24], "Al12": [8.0, 5.12, 9.97], "Al13": [9.15, 7.67, 5.15], "Al14": [3.3, 7.26, 6.69], "Al15": [6.4, 3.87, 7.47], "Al16": [8.23, 5.8, 2.76], "Al17": [6.17, 9.57, 2.76], "Al18": [10.28, 2.61, 10.4], "Al19": [5.05, 0.64, 0.09], "Al20": [1.23, 2.84, 7.43], "Al21": [0.98, 8.17, 5.29], "Al22": [10.29, 7.04, 7.98], "Al23": [7.89, 0.33, 0.85], "Al24": [9.66, 4.16, 7.92], "Al25": [7.35, 6.65, 7.87], "Al26": [6.03, 6.6, 5.17], "Al27": [0.75, 3.98, 2.06], "Al28": [9.0, 8.18, 1.91], "Al29": [2.38, 1.64, 5.2], "Al30": [8.74, 3.0, 1.98], "Al31": [2.7, 0.1, 10.37], "Al32": [10.61, 9.78, 9.91], "Al33": [7.98, 2.14, 9.49], "Al34": [5.94, 2.25, 2.35], "Al35": [1.61, 10.34, 7.5], "Al36": [5.25, 5.43, 2.08], "Al37": [3.67, 3.27, 0.72], "Al38": [10.5, 6.81, 0.25], "Al39": [5.08, 8.67, 8.66], "Al40": [6.81, 4.18, 4.36], "Al41": [0.39, 6.34, 3.15], "Al42": [6.09, 0.75, 7.74], "Al43": [3.8, 10.45, 2.84], "Al44": [4.26, 8.19, 0.99], "Al45": [1.86, 4.78, 9.13], "Al46": [0.87, 5.23, 5.67], "Al47": [8.82, 1.64, 6.78], "Al48": [7.56, 1.15, 4.05], "Al49": [3.49, 7.35, 3.75], "Al50": [4.03, 9.53, 5.79], "Al51": [2.53, 5.95, 1.22], "Al52": [3.65, 2.29, 8.17], "Al53": [4.74, 5.85, 9.6], "Al54": [2.29, 7.85, 9.4], "N55": [0.79, 4.61, 3.87], "N56": [3.53, 5.72, 2.81], "N57": [0.39, 3.41, 9.02], "N58": [9.34, 7.14, 3.39], "N59": [7.48, 7.48, 6.11], "N60": [5.32, 9.75, 7.14], "N61": [4.55, 7.74, 5.32], "N62": [1.57, 7.81, 3.53], "N63": [0.93, 6.51, 9.1], "N64": [2.83, 3.93, 7.79], "N65": [2.39, 3.09, 2.1], "N66": [3.68, 1.76, 9.99], "N67": [10.7, 3.88, 6.39], "N68": [8.13, 2.98, 7.82], "N69": [7.93, 10.48, 7.16], "N70": [1.64, 9.71, 9.27], "N71": [3.88, 7.24, 8.48], "N72": [10.51, 8.65, 0.97], "N73": [5.34, 3.69, 1.46], "N74": [2.52, 7.71, 0.72], "N75": [2.37, 1.4, 7.1], "N76": [3.26, 4.91, 10.36], "N77": [5.11, 0.66, 1.93], "N78": [10.51, 0.79, 7.04], "N79": [9.68, 8.77, 8.57], "N80": [5.3, 2.29, 7.2], "N81": [2.29, 8.91, 6.43], "N82": [6.5, 5.85, 3.45], "N83": [7.02, 9.94, 4.32], "N84": [5.84, 4.86, 5.97], "N85": [10.11, 9.33, 5.25], "N86": [6.37, 5.2, 8.84], "N87": [0.86, 1.57, 4.19], "N88": [4.47, 8.69, 2.73], "N89": [8.46, 3.47, 0.13], "N90": [6.22, 2.47, 4.19], "N91": [2.58, 5.88, 5.79], "N92": [8.96, 5.8, 8.41], "N93": [6.87, 8.1, 9.02], "N94": [9.37, 0.86, 10.11], "N95": [3.4, 3.2, 4.99], "N96": [10.62, 6.93, 6.13], "N97": [10.56, 2.64, 1.69], "N98": [3.75, 0.51, 4.64], "N99": [8.46, 6.46, 0.81], "N100": [8.97, 1.82, 4.99], "N101": [5.36, 6.72, 0.66], "N102": [0.66, 5.66, 1.41], "N103": [6.74, 0.72, 9.64], "N104": [7.73, 1.5, 2.19], "N105": [7.48, 9.09, 1.38], "N106": [2.2, 10.48, 1.74], "N107": [8.65, 4.13, 3.47], "N108": [4.48, 9.54, 10.19], "B109": [9.78, 5.08, 4.5]}}, "gap_in_hse06_ev": 3.49, "gap_in_r2scan_ev": 2.74, "levels": [{"charges": "+3/+2", "above_valence_edge_in_hse06_ev": 2.37, "below_conduction_edge_in_hse06_ev": 1.12, "above_valence_edge_in_r2scan_ev": 1.68}, {"charges": "+2/+1", "above_valence_edge_in_hse06_ev": 1.24, "below_conduction_edge_in_hse06_ev": 2.25, "above_valence_edge_in_r2scan_ev": 0.65}, {"charges": "+3/+1", "above_valence_edge_in_hse06_ev": 1.8, "below_conduction_edge_in_hse06_ev": 1.69, "above_valence_edge_in_r2scan_ev": 1.17}], "vertical_levels": [{"from_charge": "+2", "to_charge": "+3", "above_valence_edge_in_hse06_ev": 0.02, "below_conduction_edge_in_hse06_ev": 3.47}, {"from_charge": "+2", "to_charge": "+1", "above_valence_edge_in_hse06_ev": 2.93, "below_conduction_edge_in_hse06_ev": 0.56}, {"from_charge": "+1", "to_charge": "+2", "above_valence_edge_in_hse06_ev": -0.12, "below_conduction_edge_in_hse06_ev": 3.61, "notes_on_hse06": ["Here it lies within the valence band."]}], "u_by_charge_in_hse06_ev": {"+2": -1.13}, "states_in_hse06": [{"charge": "+3", "unpaired_electrons": 0, "lowest_of_the_charges_tried_at_fermi_levels": "below 1.80 eV", "formation_energy_in_r2scan_ev": -1.97, "correction_included_in_hse06_ev": 1.84, "bonds_of_the_added_B": "N at 1.47, N at 1.49, N at 1.49 Å", "unpaired_electrons_tried_in_either_method": [0], "starts": {"HSE06": 1, "r²SCAN": 14}, "largest_force_ev_per_angstrom": 0.02, "relaxed_positions_of_atoms_that_moved_over_0.15_angstrom": {"Al4": [10.43, 3.43, 4.59], "Al8": [10.51, 0.78, 5.15], "Al11": [5.05, 1.89, 5.34], "Al16": [8.11, 5.6, 2.93], "Al21": [0.93, 8.27, 5.19], "Al28": [8.95, 7.97, 1.86], "Al29": [2.54, 1.75, 5.18], "Al30": [8.86, 2.81, 1.93], "Al34": [6.12, 2.14, 2.47], "Al40": [5.59, 4.25, 4.37], "Al48": [8.15, 0.33, 4.0], "N58": [9.28, 6.97, 3.41], "N73": [5.36, 3.64, 1.76], "N82": [6.37, 5.77, 3.56], "N83": [6.97, 9.71, 4.35], "N84": [5.58, 4.98, 6.12], "N85": [9.92, 9.51, 5.02], "N87": [0.93, 1.7, 4.23], "N90": [6.5, 2.63, 4.34], "N95": [3.75, 3.31, 4.9], "N96": [10.57, 7.11, 6.1], "N104": [7.92, 1.28, 2.34], "N107": [8.72, 3.84, 3.55], "B109": [7.95, 2.82, 4.31]}}, {"charge": "+2", "unpaired_electrons": 1, "carriers": "on or beside the defect", "formation_energy_in_r2scan_ev": -0.29, "correction_included_in_hse06_ev": 0.94, "bonds_of_the_added_B": "N at 1.52, N at 1.52, N at 1.67, Al at 2.19 Å", "atoms_with_most_spin": [{"atom": "B109", "spin": 0.47}, {"atom": "Al40", "spin": 0.12, "from_the_added_atom_angstrom": 2.2, "bonds": "N at 1.82, N at 1.83, N at 1.85, B at 2.19 Å"}], "other_minima": [{"uncorrected_energy_over_this_in_hse06_ev": -0.32, "unpaired_electrons": 1, "carriers": "some trapped elsewhere in the film"}], "unpaired_electrons_tried_in_either_method": [1], "starts": {"HSE06": 2, "r²SCAN": 22}, "largest_force_ev_per_angstrom": 0.019, "relaxed_positions_of_atoms_that_moved_over_0.15_angstrom": {"Al4": [10.44, 3.39, 4.59], "Al16": [8.19, 5.66, 2.86], "Al30": [8.84, 2.87, 1.91], "Al40": [6.19, 4.29, 4.57], "Al48": [7.61, 0.87, 3.98], "N84": [5.59, 4.99, 6.14], "N90": [6.45, 2.5, 4.23], "N95": [3.56, 3.23, 4.96], "N100": [8.84, 1.9, 4.99], "N107": [8.75, 3.91, 3.47], "B109": [8.0, 3.06, 4.48]}}, {"charge": "+1", "unpaired_electrons": 0, "carriers": "on or beside the defect", "lowest_of_the_charges_tried_at_fermi_levels": "above 1.80 eV", "formation_energy_in_r2scan_ev": 0.36, "correction_included_in_hse06_ev": 0.28, "bonds_of_the_added_B": "N at 1.46, N at 1.53, Al at 2.04 Å", "other_minima": [{"uncorrected_energy_over_this_in_hse06_ev": 0.12, "unpaired_electrons": 0}], "unpaired_electrons_tried_in_either_method": [0, 2], "starts": {"HSE06": 2, "r²SCAN": 34}, "largest_force_ev_per_angstrom": 0.046, "relaxed_positions_of_atoms_that_moved_over_0.15_angstrom": {"Al4": [10.6, 3.38, 4.57], "Al16": [8.24, 5.67, 2.85], "Al30": [8.88, 2.85, 1.9], "Al40": [6.47, 4.18, 4.68], "N82": [6.51, 5.72, 3.54], "N84": [5.57, 4.95, 6.12], "N97": [10.68, 2.57, 1.57], "N100": [8.86, 1.99, 4.98], "N107": [8.97, 3.96, 3.41], "B109": [8.34, 3.39, 4.6]}}]}